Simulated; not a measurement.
{"formula": "Ta2Be", "space_group": "I4/mcm", "property": "relaxed structure and formation energy", "method": {"name": "r²SCAN", "program": "dft", "known_error": "On alloys and other crystals with few anions or none in our tests, it missed measured formation enthalpies by 0.05 eV per atom and volumes by 1.5% on average. Its competing phases and elements may have used one too. Put on one zero, their energies agreed within 0.13 meV per atom in nine of ten, but about one magnetic run in fifty ended in another state."}, "notes": ["A learned potential took the relaxation's first steps, and DFT finished it. No distortion of lower symmetry was looked for, except any that an order of spins or orbitals brings, so the crystal may be unstable against one.", "The values with spin–orbit coupling rest on a further run, with no atom moved. All the others leave it out.", "The hull is built from a list of measured and predicted phases of these elements, in the same method. Most of those were relaxed by a learned potential and then loosely by DFT, which in a few left the potential's cell as it was.", "In our tests the cohesive energies of 22 transition metals missed by 0.4 eV per atom on average, and a compound carries its elements' errors in proportion.", "The states at the Fermi level are averaged over about 0.1 eV.", "The formation energy is relative to bcc Ta and hcp Be.", "Our list of phases has no other structure of this formula, so none was compared."], "values": {"formation_energy_eV_per_atom": -0.187, "energy_above_hull_meV_per_atom": 0, "cohesive_energy_eV_per_atom": 6.76, "band_gap_eV": 0.0, "states_at_fermi_level_per_eV_per_atom": 0.58, "unenhanced_sommerfeld_coefficient_mJ_per_K2_per_mol_of_atoms": 1.37, "density_g_per_cm3": 13.92, "volume_Å3_per_atom": 14.75, "magnetic_order": "none", "formation_energy_with_spin_orbit_eV_per_atom": -0.192, "band_gap_with_spin_orbit_eV": 0.0, "states_at_fermi_level_with_spin_orbit_per_eV_per_atom": 0.59, "dimensions_of_bonding": 3, "is_polar": false, "nearest_neighbours_Å": {"Be–Be": 2.45, "Ta–Be": 2.57}, "neighbours": {"Ta": "4 Be at 2.57 Å and 11 Ta at 2.72 to 3.19 Å", "Be": "2 Be at 2.45 Å and 8 Ta at 2.57 Å"}, "lowest_mixture_of_other_formulas": [{"formula": "Ta3Be2", "space_group": "P4/mbm", "share_of_atoms": 0.833, "formation_energy_eV_per_atom": -0.203, "structure_is_from": "the Materials Project"}, {"formula": "Ta", "space_group": "P-42_1m", "share_of_atoms": 0.167, "formation_energy_eV_per_atom": -0.01, "lies_below_the_elements_reference": true, "structure_is_from": "the Materials Project"}], "energy_above_that_mixture_meV_per_atom": -16}, "structure": {"cell": {"a": 6.012, "c": 4.896}, "sites": [["Ta", "8h", 0.1601, 0.6601, 0], ["Be", "4a", 0, 0, 0.25]], "relaxed_in": "r²SCAN", "before_relaxation": {"source": "a calculated one from the Materials Project", "space_group": "I4/mcm", "cell": {"a": 6.019, "c": 4.902}, "sites": [["Ta", "8h", 0.1602, 0.6602, 0], ["Be", "4a", 0, 0, 0.25]]}}, "notes_on_the_results": {"notes": ["The relaxed crystal is itself among the listed phases, one from the Materials Project, and the Materials Project or the COD lists a sample in its space group.", "No lower state came from starting with parallel spins."]}, "run_times": {"relaxation_and_ground_state": ["r²SCAN single point, 5 runs (6 atoms): from 4 s (7×7×7 k-mesh, light settings) to 11 s (10×10×10 k-mesh) on 4 vCPUs (Intel Xeon), summing to 36 s.", "r²SCAN relaxation (6 atoms, 8×8×8 k-mesh, 5 steps): 3 s on one H100 GPU.", "r²SCAN single point with band energies (6 atoms, 8×8×8 k-mesh, bands at 248 k-points): 11 s on 4 vCPUs (Intel Xeon 6975P-C).", "r²SCAN single point with density of states (6 atoms, 6×6×6 k-mesh, 12×12×12 k-mesh for the density of states): 8 s on 4 vCPUs (Intel Xeon 6975P-C).", "r²SCAN+SOC single point with density of states (6 atoms, 6×6×6 k-mesh, 12×12×12 k-mesh for the density of states): 55 s on 4 vCPUs (AMD EPYC 7R43).", "Together these used 7.3 vCPU-minutes and 3 s of an H100."]}}